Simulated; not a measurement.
{"formula": "Y4Pd2O", "space_group": "I4/mmm", "property": "magnetic ground state among collinear orders", "method": {"name": "r²SCAN", "program": "dft", "known_error": "On metals with no moment on V to Ni or in an f shell in our tests, it told rightly whether a magnet has a net moment or is an antiferromagnet in 4 of 7, gave moments to 7 of 18 that have no magnetic order, and made weak magnets' moments several times too large. Its competing phases and elements may have used any of our builds. Put on one zero, their energies agreed within 0.13 meV per atom in nine of ten, but about one magnetic run in fifty ended in another state."}, "notes": ["The moments are spins alone, and a site's is that within a sphere whose radius is about 0.4 of its atom's shortest bond.", "A label such as Y2 counts that element's sites, in the structure's order."], "values": {"magnetic_order": "antiferromagnetic", "kind_of_order_is_decided_in_this_method": true, "net_moment_μB_per_formula_unit": 0.0, "site_moments_μB": {"Y2": [0.11, -0.11], "O": [0.01, -0.01]}}, "structure": {"cell": {"a": 4.66, "c": 14.262}, "sites": [["Y", "4c", 0, 0.5, 0], ["Y", "4e", 0, 0, 0.1836], ["Pd", "4e", 0, 0, 0.3731], ["O", "2a", 0, 0, 0]], "relaxed_in": "r²SCAN", "starting_structure": "a calculated one from the Alexandria database"}, "ground_state": {"method": "r²SCAN", "program": "dft", "energy_above_hull_meV_per_atom": 95}, "notes_on_the_results": {"notes": ["Another structure of this formula, one from Alexandria in space group P2_1/m, lies 40 meV per atom below the crystal.", "Spins are opposed in half of the Y2–Y2 pairs at 3.80 Å and in all at 4.66 Å. The pairs that O bridges at over 140° are Y–O–Y at 5.24 Å (180°), all parallel. Each spin is spread over several atoms or lies between them. The spin density's absolute value adds up to 1.43 μB per formula unit, and the moments within atomic spheres, without their signs, to 0.23. The state that counts as parallel spins has a net moment of 0.86 μB per formula unit. DFT often gives a metal weak moments that the real one lacks, so this one's may not be real.", "This is the lowest state found from 13 collinear starts. With the two compared states relaxed and with the full k-points, this state lies 15.6 meV per magnetic atom below parallel spins. Most of the moment lies outside the spheres of the atoms that count as magnetic, so these energies aren't couplings between those atoms' spins. The atoms that count as magnetic here are half of the Y."]}}